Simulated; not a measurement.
{"material": "amorphous As₃₈Se₆₂", "family": "selector and phase-change alloys", "design": {"base": "Se", "second": "As", "second_percent": 38, "third": null, "third_percent": 0, "fourth": null, "fourth_percent": 0}, "nominal_atomic_percent": {"As": 38.0, "Se": 62.0}, "method": "One cell of this glass, which learned potentials quenched from the melt and DFT then relaxed. One cell's values scatter about the glass's. The melts were cooled under a load, which was chosen to bring six trial glasses near their measured densities. So fast a quench leaves more disorder than a real glass has, and the composition may really crystallise or unmix. VASP then calculated the cells in r²SCAN+rVV10 at one k-point, without spin. A cell counts as relaxed if no force is over 0.15 eV/Å. A learned potential proposes how the ions follow a strain or a field, and directions in which it slides are pinned. That can leave one cell's modulus a fifth too high. The moduli are Voigt's averages, an upper bound. Neighbours are counted within 0.4 Å of the sum of their covalent radii but not across four-membered rings, and their means are over the atoms. The mean bond length averages each kind of bond's median. The formation energy is from the elements' crystals and molecules, whose runs had their own cutoff and k-meshes, with no correction. The electrons' responses are plain r²SCAN's. The spectrum is of independent electrons on a finer mesh, with the empty bands raised by HSE06's shift. Tauc's line is fitted where α is 100,000 to 400,000 per cm. The index is at 1550 nm, from that spectrum alone. The index leaves out the defects' absorption, below the Tauc gap or under 0.25 eV in r²SCAN. A nearly gapless cell's index can be a fifth from the others'.", "check_against_measurements": {"summary": "Against measurements on chalcogenide films and glasses, this method's mean error, and its root-mean-square error in a change, were: density 3% low and 4% (32 cases, and 1 with no value); Young's modulus 14% low and 20% (32 cases); index 7% high and 11% (18 cases); dielectric constant κ 4% high and 24% (8 cases, and 2 with no value); Tauc gap 22% low and 29% (27 cases). Over amorphous materials of all sorts, they were 1% high and 2% for 50 bond lengths, and 1% high and 13% for 53 coordination numbers. Between like materials the Tauc gap did no better than predicting no change. There were too few cases to judge dielectric constant κ. No formation energy or thermal conductivity was compared.", "properties": {"density": {"bar": "met", "least_change_taken_as_resolved": "10%"}, "Young's modulus": {"bar": "missed, with an error in a change of 20%, against a bar of 13% and 44% for predicting no change", "least_change_taken_as_resolved": "22%"}, "refractive index": {"bar": "missed, with an error in a change of 11%, against a bar of 3.5% and 22% for predicting no change", "least_change_taken_as_resolved": "13%"}, "mean bond length": {"bar": "missed, with an error in a change of 2.7% among films, against a bar of 2% and 22% for predicting no change", "least_change_taken_as_resolved": "4%"}, "mean coordination number": {"bar": "missed, with an error in a change of 13% (15% among films), against a bar of 10% and 69% for predicting no change", "least_change_taken_as_resolved": "17%"}}, "failed": {"Tauc gap, between like materials": "an error in a change of 29%, against a bar of 9% and 24% for predicting no change"}}, "atoms_in_the_cell": {"As": 38, "Se": 62}, "density_g_per_cm3": 4.403, "youngs_modulus_gpa": 11.818, "mean_coordination": 2.38, "mean_bond_length_angstrom": 2.424, "formation_energy_ev_per_atom": -0.029, "static_dielectric_constant": 11.419, "refractive_index": 2.837, "tauc_gap_ev": 1.604, "bulk_modulus_gpa": 12.442, "shear_modulus_gpa": 4.404, "electronic_dielectric_constant": 7.639, "hse06_gap_between_levels_at_gamma_ev": 1.72, "failures": [], "structure_from_the_learned_potential": {"cubic_cell_side_angstrom": 14.283, "positions_angstrom": {"As": [[13.487, 13.621, 2.842], [0.313, 10.02, 0.769], [5.314, 2.168, 3.442], [12.405, 10.693, 5.575], [1.414, 10.461, 5.861], [7.098, 13.783, 8.996], [6.069, 11.798, 7.892], [9.691, 0.755, 11.516], [11.8, 6.873, 2.481], [6.481, 5.79, 6.702], [9.395, 11.241, 12.584], [7.402, 12.768, 4.848], [8.738, 7.363, 0.82], [3.966, 8.02, 6.373], [1.451, 7.483, 3.359], [12.716, 0.141, 12.563], [13.132, 7.072, 12.444], [6.898, 13.333, 12.35], [8.165, 9.161, 10.181], [13.583, 12.93, 8.221], [6.442, 6.572, 12.482], [11.196, 4.834, 5.652], [9.94, 7.403, 6.305], [6.502, 13.321, 1.247], [2.576, 0.298, 0.775], [1.489, 9.975, 10.649], [11.594, 4.177, 14.038], [11.851, 0.338, 5.735], [8.846, 2.48, 4.713], [2.275, 12.637, 12.524], [7.275, 3.777, 9.721], [3.353, 4.432, 6.347], [3.379, 8.334, 14.092], [13.031, 2.216, 11.217], [7.706, 9.611, 3.322], [11.362, 5.927, 9.346], [4.598, 5.5, 2.938], [1.325, 1.989, 2.058]], "Se": [[4.873, 3.571, 9.318], [9.521, 6.074, 2.745], [1.813, 0.622, 11.714], [4.584, 5.024, 12.598], [0.199, 11.536, 11.992], [4.416, 0.032, 2.39], [10.922, 8.13, 8.344], [8.942, 11.068, 1.789], [7.572, 7.936, 6.5], [11.412, 10.168, 13.383], [14.245, 9.414, 3.067], [3.566, 8.484, 4.0], [11.454, 12.087, 7.333], [13.711, 3.675, 13.021], [6.612, 8.224, 1.725], [3.326, 1.669, 13.22], [2.694, 10.424, 0.749], [9.512, 0.738, 6.269], [3.859, 0.066, 6.94], [3.049, 9.918, 7.545], [9.497, 12.547, 3.542], [2.106, 8.07, 12.021], [9.544, 11.155, 10.192], [6.014, 9.965, 9.411], [12.981, 4.985, 1.554], [12.246, 9.09, 11.45], [10.65, 2.269, 3.103], [2.684, 4.472, 4.026], [2.318, 6.458, 7.169], [13.586, 6.361, 10.155], [8.124, 11.39, 6.689], [2.458, 1.387, 8.252], [7.716, 5.4, 14.154], [8.218, 4.321, 7.541], [7.747, 9.453, 12.57], [10.716, 2.819, 10.854], [13.843, 9.337, 6.933], [1.148, 0.392, 3.873], [10.544, 9.293, 4.918], [6.067, 0.903, 7.3], [10.938, 6.197, 12.855], [12.361, 2.588, 4.663], [3.858, 5.394, 10.396], [13.426, 1.205, 1.272], [7.554, 6.057, 10.397], [1.461, 3.033, 6.879], [0.831, 12.757, 6.33], [14.026, 12.369, 0.812], [11.389, 13.5, 10.729], [6.513, 4.877, 4.401], [3.336, 11.538, 10.668], [5.47, 0.033, 10.71], [13.031, 0.952, 7.722], [5.397, 12.084, 13.807], [5.016, 3.542, 1.52], [12.541, 4.677, 7.612], [7.571, 1.411, 2.969], [7.114, 0.813, 13.984], [1.943, 6.801, 1.08], [10.641, 0.591, 13.719], [12.753, 6.338, 4.661], [5.927, 11.187, 3.709]]}}, "structure_relaxed_by_dft": {"cubic_cell_side_angstrom": 14.294, "positions_angstrom": {"As": [[13.773, 13.651, 3.139], [0.509, 10.099, 0.837], [5.291, 2.178, 3.488], [12.325, 10.595, 5.499], [1.51, 10.615, 5.633], [7.029, 14.058, 8.822], [5.989, 11.908, 8.045], [10.066, 0.686, 11.621], [11.69, 6.851, 2.574], [6.045, 5.644, 6.576], [9.57, 10.878, 12.626], [7.243, 12.603, 4.919], [8.7, 7.334, 0.781], [3.531, 7.733, 6.394], [1.287, 7.332, 3.297], [13.057, 0.232, 12.86], [13.425, 6.998, 12.609], [7.105, 13.245, 12.073], [8.498, 9.574, 9.668], [13.57, 12.827, 8.184], [6.17, 6.871, 12.448], [10.602, 5.595, 5.934], [9.747, 7.769, 7.014], [6.478, 13.139, 1.041], [2.606, 0.179, 0.491], [1.425, 10.061, 10.648], [11.845, 4.188, 14.267], [11.84, 0.359, 5.674], [8.795, 2.354, 4.719], [2.701, 12.786, 12.103], [7.135, 4.236, 9.774], [2.812, 4.54, 6.367], [3.497, 8.375, 14.246], [13.312, 2.315, 11.455], [7.648, 9.439, 3.393], [11.473, 6.17, 9.589], [4.417, 5.339, 2.866], [1.439, 1.903, 1.905]], "Se": [[4.755, 3.617, 9.359], [9.433, 5.906, 2.608], [2.008, 0.76, 11.537], [4.456, 5.136, 12.621], [0.533, 11.681, 12.166], [4.373, 14.08, 2.094], [11.637, 8.258, 8.429], [8.972, 10.937, 1.966], [6.81, 7.673, 5.88], [11.72, 10.248, 13.528], [14.166, 9.312, 3.019], [3.439, 8.236, 3.995], [11.467, 11.944, 7.315], [14.002, 3.717, 13.329], [6.582, 8.168, 1.66], [3.432, 1.77, 13.15], [2.907, 10.429, 0.99], [9.436, 0.53, 6.192], [3.736, 0.21, 6.942], [3.117, 9.909, 7.323], [9.396, 12.453, 3.722], [2.438, 8.28, 12.018], [10.041, 11.342, 10.296], [6.31, 10.601, 10.05], [13.077, 5.0, 1.884], [12.651, 9.117, 11.684], [10.677, 2.297, 3.204], [2.513, 4.247, 3.957], [1.466, 6.491, 6.796], [13.766, 6.157, 10.352], [7.93, 11.181, 6.793], [2.303, 1.53, 8.265], [7.637, 5.541, 13.835], [7.989, 4.448, 7.541], [8.784, 8.699, 11.902], [10.999, 2.892, 11.159], [14.036, 9.39, 6.733], [1.463, 0.494, 3.886], [10.396, 9.214, 5.17], [5.893, 1.178, 7.207], [11.202, 6.219, 13.106], [12.259, 2.604, 4.897], [3.603, 5.34, 10.436], [13.439, 1.195, 1.548], [6.919, 6.585, 10.14], [1.078, 2.941, 6.843], [0.831, 12.849, 6.289], [14.208, 12.427, 1.045], [11.899, 13.56, 10.938], [6.289, 4.5, 4.272], [3.071, 11.731, 9.962], [5.558, 0.174, 10.684], [12.877, 0.819, 7.79], [5.739, 11.804, 13.47], [4.931, 3.394, 1.447], [11.827, 4.62, 7.728], [7.47, 1.215, 3.047], [7.305, 0.573, 13.873], [1.872, 6.832, 0.995], [10.883, 0.504, 13.873], [12.557, 6.409, 4.804], [5.86, 11.06, 3.706]]}}, "run_times": ["melt and quench on a learned NEP in LAMMPS, and an anneal on PET-MAD-S 1.6, 6 runs (100 atoms): 657 to 1,009 s each on 4 vCPUs (AMD EPYC, Intel Xeon).", "r²SCAN+rVV10 relaxation in VASP, 6 runs (100 atoms): 292 to 2,862 s each on 16 vCPUs (AMD EPYC, Intel Xeon).", "r²SCAN response to a field in VASP, 3 runs (100 atoms): 1,009 to 1,067 s each on 16 vCPUs (Intel Xeon).", "r²SCAN+rVV10 force constants in VASP, 3 runs (100 atoms): 443 to 638 s each on 16 vCPUs (AMD EPYC, Intel Xeon).", "r²SCAN+rVV10 elastic constants in VASP, 6 runs (100 atoms): 639 to 935 s each on 16 vCPUs (AMD EPYC, Intel Xeon).", "HSE06 levels in VASP, 4 runs (100 atoms): 150 to 204 s each on 16 vCPUs (Intel Xeon).", "r²SCAN optical spectrum in VASP, 4 runs (100 atoms): 371 to 1,327 s each on 16 vCPUs (AMD EPYC, Intel Xeon).", "r²SCAN response to a field in VASP, with no result: 55 s on 16 vCPUs (Intel Xeon)."]}